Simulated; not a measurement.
{"formula": "RbCa2GaO4", "space_group": "Cmcm", "property": "refractive index and optical absorption", "method": {"name": "r²SCAN by independent particles, moved to HSE06's gap, without excitons, local fields, phonons or spin–orbit coupling", "program": "dft", "known_error": "In our tests on 54 crystals with direct gaps over 1.2 eV, it missed the refractive index measured below the gap by 3% on average, while Abbe numbers were about a quarter too high, and absorption near the edge was often only half the measured."}, "notes": ["The remaining notes are on the crystal's structure and ground state.", "The gap in r²SCAN is typically 20 to 30% too narrow, by our tests."], "structure": {"cell": {"a": 3.348, "b": 12.248, "c": 11.821}, "sites": [["Rb", "4c", 0, 0.0899, 0.25], ["Ca", "8f", 0, 0.3711, 0.0342], ["Ga", "4c", 0, 0.8207, 0.25], ["O", "4a", 0, 0, 0], ["O", "4c", 0, 0.3995, 0.25], ["O", "8f", 0, 0.2493, 0.6146]], "relaxed_in": "r²SCAN", "starting_structure": "a calculated one from the Alexandria database"}, "values": {"refractive_index_at_long_wavelengths": 1.77, "electronic_permittivity": 3.13, "refractive_index_at_589_nm": 1.8, "refractive_index_at_589_nm_by_polarisation": {"along a": 1.8, "along b": 1.79, "along c": 1.79}, "birefringence_at_long_wavelengths": 0.009, "birefringence_at_589_nm": 0.01, "abbe_number": 41, "onset_of_direct_absorption_at_1_per_μm_eV": 4.76, "onset_above_band_gap_eV": 0.25, "onset_of_direct_absorption_at_10_per_μm_eV": 5.85, "direct_absorption_at_589_nm_per_μm": 0, "efficiency_of_an_ideal_solar_cell_0.5_μm_thick_by_direct_absorption_percent": 0.0}, "ground_state": {"method": "r²SCAN", "program": "dft", "energy_above_hull_meV_per_atom": 53, "magnetic_order": "none"}, "notes_on_the_results": {"notes": ["Every transition is moved up by 1.00 eV, which makes the least direct gap 4.55 eV, as in HSE06. The band gap in HSE06 is 4.51 eV, and without phonons nothing is absorbed between the two.", "The transition across r²SCAN's least direct gap, at Γ, is weak: its Kane energy 2|p|²/m is 0.69 eV, as a mean over polarisations (2.1 along a, 0.00 along b and 0.00 along c). That is summed over the 2 transitions within about 0.03 eV of the lowest. The first transition at that point whose mean Kane energy is 1 eV or more lies 0.22 eV higher.", "Some polarisation reaches 1 per μm at 4.58 eV, and at 4.80 eV all of them do, a spread of 0.22 eV. By axis, it is first reached at 4.58 eV along a, 4.78 eV along b and 4.80 eV along c.", "Up to 12 eV, the mean ε₂, smoothed by 0.1 eV, has peaks of 3.6 at 8.6 eV, 3.5 at 9.3 eV and 3.7 at 10.8 eV.", "The onsets share the error of HSE06's gap. In our tests on crystals other than halides to which it gave 4 to 6 eV, HSE06 missed 14 measured band gaps by 0.4 eV on average, nearly always too narrow, and 28 edges of absorption by as much, either way."]}, "run_times": {"this_property": ["HSE06 single point with band energies (16 atoms, 24 k-points, bands at 4 k-points): 20 s on 16 vCPUs (Intel Xeon).", "r²SCAN single point with independent-particle optics (16 atoms, 80 k-points, 40-point k-mesh for the optics, 137 bands, k·p interpolation between the k-points): 3.0 min on 4 vCPUs (Intel Xeon).", "r²SCAN single point with independent-particle optics (16 atoms, 80 k-points, 1 k-point for the optics, 49 empty bands): 37 s on 4 vCPUs (Intel Xeon).", "Together these used 20 vCPU-minutes."]}}